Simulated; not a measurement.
{"formula": "Ba2TmAg5S6", "space_group": "C2/m", "property": "refractive index and optical absorption", "method": {"name": "r²SCAN by independent particles, moved to HSE06's gap, without excitons, local fields, phonons or spin–orbit coupling", "program": "our DFT code", "known_error": "We have no test with 4f electrons held in the core, and in our tests on 54 other crystals with direct gaps over 1.2 eV, it missed the refractive index measured below the gap by 3% on average."}, "notes": ["The 4f electrons of Tm are held in the core, so every transition from or to them is missing, and the real crystal can absorb light below these onsets.", "The onsets share the error of HSE06's gap. In our tests on 80 compounds of Cu or Ag, HSE06 missed the measured gap by 0.35 eV on average, and was usually too narrow.", "The remaining notes are on the crystal's structure and ground state.", "Tm is calculated as trivalent, with its 4f electrons held in the core, so their moment and levels are left out. Its PAW file is pslibrary's, regenerated with an added f projector that was set by agreement with VASP.", "Tm's empty 4f level may really lie below the conduction band, and narrow the gap.", "r²SCAN puts Cu's and Ag's filled d levels too high, so such a compound's gap is typically 0.6 to 1.1 eV too narrow, and can close."], "structure": {"cell": {"a": 13.922, "b": 4.158, "c": 11.213, "beta": 95.3}, "sites": [["Ag", "2a", 0, 0, 0], ["Ag", "4i", 0.0185, 0, 0.2514], ["Ag", "4i", 0.3561, 0, 0.0445], ["Ba", "4i", 0.2547, 0, 0.7021], ["Tm", "2d", 0, 0.5, 0.5], ["S", "4i", 0.1231, 0, 0.4539], ["S", "4i", 0.1589, 0, 0.1008], ["S", "4i", 0.4124, 0, 0.2709]], "relaxed_in": "r²SCAN", "starting_structure": "a guess, made by putting other elements into another crystal's structure, and relaxing or resizing it with learned potentials"}, "values": {"refractive_index_at_long_wavelengths": 2.5, "electronic_permittivity": 6.24, "refractive_index_at_589_nm": 2.68, "refractive_index_at_589_nm_by_polarisation": {"along b": 2.62, "at 28° from a": 2.7, "at 33° from c": 2.73}, "birefringence_at_long_wavelengths": 0.099, "birefringence_at_589_nm": 0.108, "abbe_number": null, "onset_of_direct_absorption_at_1_per_μm_eV": 2.53, "onset_above_band_gap_eV": 0.25, "onset_of_direct_absorption_at_10_per_μm_eV": 3.24, "direct_absorption_at_589_nm_per_μm": 0, "efficiency_of_an_ideal_solar_cell_0.5_μm_thick_by_direct_absorption_percent": 10.3}, "ground_state": {"method": "r²SCAN", "program": "our DFT code", "energy_above_hull_meV_per_atom": 0, "magnetic_order_without_4f_moments": "none"}, "notes_on_the_results": {"notes": ["Every transition is moved up by 0.59 eV, which makes the least direct gap 2.41 eV, as in HSE06. The band gap in HSE06 is 2.28 eV, and without phonons nothing is absorbed between the two.", "The transition across r²SCAN's least direct gap, at Γ, is weak: its Kane energy 2|p|²/m is 0.73 eV, as a mean over polarisations. The first transition at that point whose mean Kane energy is 1 eV or more lies 0.47 eV higher.", "Some polarisation reaches 1 per μm at 2.45 eV, and at 2.88 eV all of them do, a spread of 0.42 eV. The first polarisation lies along b and the last at 24° from a, 90° apart.", "Up to 9 eV, the mean ε₂, smoothed by 0.1 eV, has a peak of 10 at 5.0 eV.", "The mean index rises by 0.2065 from 656 to 486 nm, for an Abbe number of 8.2, which doesn't count, since the crystal absorbs at or near those wavelengths.", "Sunlight (AM1.5G) offers 9.3 mA/cm² above the band gap of 2.28 eV, of which a film 500 nm thick on a mirror, with no reflection at its front, absorbs 5.7 by direct transitions. With only the radiative loss of a perfect absorber with that gap, a film's efficiency would be 10.3%."]}, "run_times": {"this_property": ["Our DFT code, HSE06 single point with band energies (14 atoms, 36 k-points, bands at 4 k-points): 98 s on 16 vCPUs (AMD EPYC).", "Our DFT code, r²SCAN single point with independent-particle optics (14 atoms, 60 k-points, 157 bands, k·p interpolation between the k-points): 1.9 min on 4 vCPUs (Intel Xeon).", "Our DFT code, r²SCAN single point with independent-particle optics (14 atoms, 60 k-points, 1 k-point for the optics, 39 empty bands): 51 s on 4 vCPUs (Intel Xeon).", "Together these used 37 vCPU-minutes."]}}